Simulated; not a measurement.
{"material": "I4₁md NbAs(001) on Pm-3m ZrIr₃(100)", "family": "joints between two conductors", "design": {"substrate": "ZrIr3", "film": "NbAs", "fit": 1}, "method": "One abrupt interface between two stoichiometric slabs in vacuum, at 0 K, with the film strained to the substrate. Indices are on the axes of each space group's standard setting. Each crystal was relaxed beforehand in r²SCAN+rVV10 in VASP. The learned potential PET-MAD ranked its faces and endings, and with D3 chose the arrangement, and but for magnetic metals and some other magnets set the film's thinning and inner displacements and each slab's far face, which DFT holds as they are. On earlier builds of our DFT code (PAW, 480 eV, dipole correction), r²SCAN+rVV10 first relaxed up to 6 Å on each side of the interface, and the same atoms of each slab alone, for up to three pairs of endings. The reported pair is the one that then had the highest work of separation less the cost of its two cuts, which is the potential's less what the bare slabs gain in DFT. The (001) of NbAs is cut with its metal outermost. Wherever its bare slab's outer plane isn't yet wholly of As, the method starts that slab again with its outer bilayer slid and turned over, so that each Nb lies over an atom of As in the next bilayer, and each As over one of Nb. The film is then joined to the substrate again. PET-MAD, with D3, tries 48 placings of the two relaxed slabs as rigid bodies, and r²SCAN+rVV10 relaxes the best. That cell ends 0.24 J/m² above the first, so the first is reported. In the reported joined cell, NbAs's outer plane is still wholly of Nb. The other bare slab is the search's own, and may not be its lowest.", "check_against_measurements": {"summary": "The works were compared with published values for 30 pairs. The 6 pairs of solid elements, whose values rest on estimated surface energies, were 0.27 J/m² off (root mean square), but the 24 of a metal on a carbide, nitride or boride, mostly measured as liquid drops and then raised by 28% (the median by which the solid metals' calculated surface energies exceed their liquids' measured surface tensions), were 1.3 J/m² too high on average, and their differences hardly beat predicting none (1.15 against 1.26 J/m²). The work functions of 41 faces, nearly all of elements, were 0.31 eV off, and 0.11 eV too low on average. Works between other compounds, and the distance, are unchecked. About a fifth of the library was added after this comparison: most of its magnets, ordered alloys and semimetals, every crystal of over 24 atoms, and those with Pr, Nd or a noble gas.", "properties": {"work of separation": {"bar": "missed, with an error in a change of 1.18 J/m², against a bar of 0.45 and 1.44 for predicting no change", "least_change_taken_as_resolved": "1.45 J/m²"}, "contact potential": {"bar": "missed, with an error in a change of 0.41 eV, against a bar of 0.30 and 0.82 for predicting no change", "least_change_taken_as_resolved": "0.45 eV"}}}, "warnings": ["Nothing tests how far the two crystals would react in time, or whether this interface could be grown. Other faces, endings or oxygen contents can give very different values."], "caution": "Some of these results are doubtful; see the notes after them.", "substrate": {"formula": "ZrIr3", "space_group": "Pm-3m", "lattice_lengths_A": [3.943, 3.943, 3.943], "face": "(100)", "cells_in_the_ending": 1, "outer_planes_before_relaxing": "Ir₂, ZrIr at 2.0 Å", "on_the_relaxed_bare_face": "each element's outermost atom lies at a depth of 0.0 Å for Ir and 1.9 Å for Zr", "bare_work_function_eV": 5.16}, "film": {"formula": "NbAs", "space_group": "I4_1md", "lattice_lengths_A": [3.454, 3.454, 11.718], "face": "(001)", "cells_in_the_ending": 1, "outer_planes_before_relaxing": "Nb, As at 1.0 Å, Nb at 2.9 Å", "on_the_relaxed_bare_face": "each element's outermost atom lies at a depth of 0.0 Å for As and 0.9 Å for Nb", "note": "The lattice lengths are the unstrained crystal's, and the bare levels the strained film's.", "bare_work_function_eV": 4.48}, "fit": "5 cells of NbAs(001) on 4 of ZrIr₃(100), with [120] along [010], in 62.2 Å² and 88 atoms; the film is strained by +2.1% and +2.1% in the plane and −1.8% along its normal", "values": {"work_of_separation_J_per_m2": 3.53, "shortest_distance_across_A": 2.39, "contact_potential_eV": -0.68}, "standard_errors": {}, "definitions": {"work_of_separation_J_per_m2": "The energy to part the interface into two relaxed slabs, with the film still strained.", "shortest_distance_across_A": "The shortest distance between an atom of the substrate and one of the film.", "contact_potential_eV": "The film's work function less the substrate's, on the bare faces that join."}, "search": ["the learned potential PET-MAD, with D3's dispersion, relaxed 32 placings of 2 pairs of endings, and has a work of separation of 5.42 J/m² for this one, against its own bare slabs", "ZrIr₃ ends, before relaxing and in one cell of its face, in Ir₂, ZrIr at 2.0 Å", "NbAs ends, before relaxing and in one cell of its face, in Nb, As at 1.0 Å, Nb at 2.9 Å"], "other_endings": ["ranked 0.93 J/m² behind, before the first pair was started again, was the pair with ZrIr₃ ending in ZrIr, Ir₂ at 2.0 Å", "only the first pair of endings was started again, so the others' values aren't given"], "bonding": "shortest distance across 2.39 Å (Nb–Ir, the film's atom first); contacts within 1.17 times their covalent radii and 0.7 Å of both atoms' shortest: Nb–Ir 22.5 per nm² at 2.39–3.15 Å, As–Ir 3.2 per nm² at 2.78–2.85 Å", "structure": {"cell_A": [[7.885, 0.0, 0.0], [0.0, 7.885, 0.0], [0.0, 0.0, 34.56]], "symbols": "Zr Ir Ir Ir Zr Ir Ir Ir Zr Ir Ir Ir Zr Ir Ir Ir Zr Ir Ir Ir Zr Ir Ir Ir Zr Ir Ir Ir Zr Ir Ir Ir Zr Ir Ir Ir Zr Ir Ir Ir Zr Ir Ir Ir Zr Ir Ir Ir As Nb As Nb As Nb As Nb As Nb As Nb As Nb As Nb As Nb As Nb As Nb As Nb As Nb As Nb As Nb As Nb As Nb As Nb As Nb As Nb", "substrate_atoms": 48, "positions_from_the_learned_potential_A": [[0.0, 7.88, 6.58], [1.97, 1.97, 6.63], [0.0, 1.97, 8.53], [1.97, 7.89, 8.53], [7.88, 0.0, 10.54], [1.97, 1.97, 10.5], [7.88, 1.98, 12.49], [1.96, 7.88, 12.49], [7.84, 0.02, 14.42], [1.93, 1.98, 14.48], [0.0, 1.93, 16.59], [1.97, 7.86, 16.24], [0.0, 3.94, 6.58], [1.97, 5.91, 6.63], [0.0, 5.91, 8.53], [1.97, 3.94, 8.53], [7.88, 3.94, 10.54], [1.97, 5.91, 10.5], [0.01, 5.9, 12.49], [1.96, 3.94, 12.49], [7.86, 3.9, 14.54], [1.97, 5.87, 14.45], [0.02, 5.9, 16.42], [2.05, 3.96, 16.41], [3.95, 7.88, 6.58], [5.92, 1.97, 6.63], [3.95, 1.97, 8.53], [5.92, 7.89, 8.53], [3.94, 0.0, 10.54], [5.91, 1.97, 10.5], [3.94, 1.98, 12.48], [5.92, 0.01, 12.48], [3.96, 0.05, 14.35], [5.91, 2.01, 14.54], [3.89, 1.95, 16.38], [5.9, 7.87, 16.38], [3.95, 3.94, 6.58], [5.92, 5.91, 6.63], [3.95, 5.91, 8.53], [5.92, 3.94, 8.53], [3.94, 3.94, 10.54], [5.91, 5.91, 10.5], [3.95, 5.91, 12.48], [5.93, 3.94, 12.49], [4.0, 3.94, 14.42], [5.96, 5.91, 14.49], [3.94, 5.97, 16.26], [5.9, 3.98, 16.64], [5.22, 6.1, 27.98], [6.01, 0.58, 27.07], [6.8, 6.89, 25.09], [4.43, 7.68, 24.15], [6.01, 0.58, 22.2], [5.22, 6.09, 21.31], [5.96, 4.51, 19.35], [3.61, 5.27, 18.54], [6.8, 2.94, 27.98], [7.59, 5.31, 27.07], [0.49, 3.73, 25.09], [6.01, 4.52, 24.15], [7.58, 5.31, 22.2], [6.8, 2.95, 21.26], [7.65, 1.38, 19.33], [5.29, 2.05, 18.46], [2.07, 4.52, 27.98], [2.86, 6.89, 27.07], [3.64, 5.31, 25.09], [1.28, 6.1, 24.15], [2.85, 6.89, 22.22], [2.05, 4.53, 21.29], [2.86, 2.95, 19.36], [0.42, 3.85, 18.37], [3.64, 1.36, 27.98], [4.43, 3.73, 27.07], [5.22, 2.16, 25.09], [2.86, 2.95, 24.15], [4.43, 3.73, 22.2], [3.65, 1.37, 21.3], [4.4, 7.63, 19.39], [2.1, 0.65, 18.55], [0.49, 7.67, 27.98], [1.28, 2.16, 27.07], [2.07, 0.58, 25.09], [7.59, 1.37, 24.15], [1.28, 2.17, 22.21], [0.5, 7.68, 21.3], [1.3, 6.15, 19.37], [6.78, 6.89, 18.56]], "relaxed_positions_A": [[0.0, 7.88, 6.58], [1.97, 1.97, 6.63], [0.0, 1.97, 8.53], [1.97, 7.89, 8.53], [7.88, 0.0, 10.54], [1.97, 1.97, 10.5], [7.88, 1.98, 12.49], [1.97, 7.88, 12.48], [7.84, 0.02, 14.41], [1.93, 1.98, 14.46], [-0.0, 1.93, 16.57], [1.99, 7.87, 16.22], [0.0, 3.94, 6.58], [1.97, 5.91, 6.63], [0.0, 5.91, 8.53], [1.97, 3.94, 8.53], [7.88, 3.94, 10.54], [1.97, 5.91, 10.5], [0.0, 5.9, 12.48], [1.96, 3.94, 12.48], [7.87, 3.9, 14.52], [1.97, 5.87, 14.46], [0.02, 5.91, 16.42], [2.06, 3.93, 16.45], [3.95, 7.88, 6.58], [5.92, 1.97, 6.63], [3.95, 1.97, 8.53], [5.92, 7.89, 8.53], [3.94, 0.0, 10.54], [5.91, 1.97, 10.5], [3.94, 1.98, 12.47], [5.92, 0.01, 12.47], [3.97, 0.06, 14.36], [5.91, 2.02, 14.54], [3.84, 1.94, 16.43], [5.92, 7.85, 16.37], [3.95, 3.94, 6.58], [5.92, 5.91, 6.63], [3.95, 5.91, 8.53], [5.92, 3.94, 8.53], [3.94, 3.94, 10.54], [5.91, 5.91, 10.5], [3.95, 5.91, 12.48], [5.92, 3.94, 12.49], [3.98, 3.93, 14.41], [5.96, 5.9, 14.48], [3.94, 5.98, 16.24], [5.94, 4.0, 16.63], [5.21, 6.09, 28.04], [6.0, 0.57, 27.14], [6.79, 6.88, 25.15], [4.42, 7.67, 24.21], [6.0, 0.57, 22.27], [5.2, 6.08, 21.36], [5.93, 4.49, 19.37], [3.59, 5.3, 18.5], [6.79, 2.93, 28.04], [7.58, 5.3, 27.14], [0.48, 3.72, 25.15], [6.0, 4.51, 24.21], [7.58, 5.29, 22.27], [6.79, 2.93, 21.31], [7.65, 1.36, 19.36], [5.32, 2.05, 18.41], [2.06, 4.51, 28.04], [2.85, 6.88, 27.14], [3.64, 5.3, 25.15], [1.27, 6.09, 24.21], [2.85, 6.88, 22.28], [2.06, 4.51, 21.33], [2.88, 2.94, 19.34], [0.4, 3.84, 18.36], [3.63, 1.36, 28.04], [4.42, 3.72, 27.14], [5.21, 2.15, 25.15], [2.85, 2.94, 24.21], [4.43, 3.72, 22.26], [3.64, 1.37, 21.35], [4.4, 7.64, 19.42], [2.1, 0.61, 18.53], [0.48, 7.66, 28.04], [1.27, 2.15, 27.14], [2.06, 0.57, 25.15], [7.58, 1.36, 24.21], [1.27, 2.16, 22.26], [0.48, 7.68, 21.37], [1.28, 6.14, 19.42], [6.76, 6.86, 18.52]], "largest_force_eV_per_A": 0.042}, "notes_on_the_results": {"warnings": ["Alone, the slab of NbAs has rearranged, moving an atom of Nb by 2.1 Å. Its bare levels are that slab's, and the work is measured against it.", "The new slab is one more start, and not a search of the face's reconstructions, and the second joined cell is one more placing. A lower joined cell would have a higher work, and could have another line-up and dipole. The comparison with measurements had each search's own bare slabs and joined cell, so it doesn't test a work that is found this way.", "The pairs of endings were ranked before this one was started again, and another could come first if it were too. The standard errors don't allow for that."]}, "run_times": ["structure search with the learned potential PET-MAD and D3 (88 atoms): 128 s on 16 vCPUs (AMD EPYC).", "r²SCAN+rVV10 relaxation of a slab in our DFT code, 5 runs (40 to 88 atoms): 28 to 276 s each on 16 vCPUs (AMD EPYC, Intel Xeon).", "r²SCAN+rVV10 single point of a slab in our DFT code, 5 runs (40 to 88 atoms): 21 to 222 s each on 16 vCPUs (AMD EPYC, Intel Xeon).", "r²SCAN+rVV10 single point of a slab in our DFT code, 2 runs (88 atoms): 131 to 176 s each on 16 vCPUs (AMD EPYC).", "r²SCAN+rVV10 single point of a slab in our DFT code, 3 runs (40 to 48 atoms): 41 to 85 s each on 8 vCPUs (AMD EPYC).", "r²SCAN+rVV10 relaxation of a slab in our DFT code (40 atoms): 72 s on 8 vCPUs (AMD EPYC).", "search of a film's placings with the learned potential PET-MAD and D3 (88 atoms): 69 s on 16 vCPUs (AMD EPYC).", "r²SCAN+rVV10 relaxation of a slab in our DFT code (88 atoms): 274 s on 16 vCPUs (Intel Xeon)."]}